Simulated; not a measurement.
{"material": "amorphous Al₀.₈Ca₀.₂O₁.₄ on monolayer WSe₂", "family": "amorphous insulators on monolayer channels", "design": {"channel": "WSe2", "host": "Al", "guest": "Ca", "share": 0.2, "nitrogen": 0}, "what": "one periodic stack of amorphous Al₀.₈Ca₀.₂O₁.₄ and monolayer WSe₂, with two interfaces", "formula": "Al48Ca12W12H8O88Se24", "method": "A stack is periodic, with one perfect trigonal prismatic sheet of 12 formula units between the two faces of a film of the insulator. The film was melted and quenched alone by the learned potential PET-MAD, with every mass set to 25 u, and four hydrogens on each face, which extra anions balance (two H₂O in an oxide). Restraints kept it within 21 Å, the anions apart, and each hydrogen on an anion near its face. That potential, with D3's dispersion, laid the sheet on the film and set the stack's height. Then r²SCAN+rVV10 relaxed its atoms for up to about eight steps at Γ, and r²SCAN at one other k-point lined up the sheet and the film's middle by the potentials at their atoms. The insulator's edges are medians over 6 cells of the glass alone, which PET-MAD quenched and r²SCAN relaxed. They are from PBE0 with 1/ε∞ of exact exchange, in one snapshot of PET-MAD's zero-point and 300 K vibrations. The sheet is cut from the 2H crystal, as r²SCAN+rVV10 relaxes that. Its edges are the free sheet's in HSE06, each moved as spin–orbit coupling moves r²SCAN's. The code is our DFT code, but for the crystal, the spin–orbit shifts and the glass's ε∞, which are VASP's.", "check_against_measurements": {"summary": "This method failed its check, against 20 barriers for holes by photoemission on MoS₂ and WS₂ of one or more layers. A change of insulator was 1.31 eV off (root mean square), where 0.5 was allowed and predicting no change gives 1.28. The values were 1.0 eV off, and the worst, one each of TiO₂ and ZnO, 2.5 eV. Three changes of channel on silica were 0.95 eV off, against 0.57. Six conduction edges by internal photoemission were from 0.4 eV too low to 1.4 eV too high. These figures are from before hydrogen was tethered to the anions in the melt. The channel's gap, which the barrier for electrons subtracts, is unchecked, as are the density, the permittivity and the bonds.", "properties": {}}, "caveats": ["The barriers rest on the dipoles of the film's faces, which the potential and the assumed amount of hydrogen set, and the standard errors leave that out. The potential feels no long-range field, and nothing keeps a film unpolarised. So a stack's barriers are for the film's middle, between faces whose own can differ by 2 eV. An insulator that is grown on a sheet may meet it quite differently, and its screening of the sheet's gap isn't included.", "A stack has a gap if r²SCAN gives it over 0.3 eV at its one k-point. The others are averaged in, and the mean is unsound if they are the majority.", "By our own rule, a cell is partly crystallised if its cations' strongest Bragg peak is over half a perfect crystal's. Glassy ones have 0.15 to 0.4 of it, and some lie between.", "The hybrid's gaps of these glasses can miss those of real films by about 2 eV either way. Silica's is 9.9 eV against a measured 8.9 (Afanas'ev and Stesmans, 2000).", "The quick quench leaves defects in some films, such as molecules of water, or silicon with under four anions."], "this_stack": {"electron_barrier_ev": 1.863, "hole_barrier_ev": 3.36, "r2scan_gap_at_one_k_point_ev": 2.278}, "mean_of_all_stacks": {"electron_barrier_ev": 1.99, "hole_barrier_ev": 3.234, "percent_with_a_gap": 100.0}, "partly_crystallised": false, "strongest_bragg_peak_of_the_cations": 0.262, "closest_pair_across_without_hydrogen": {"atoms": "Se–O", "angstrom": 3.07}, "hydrogens_on_no_anion": 0, "oxygens_with_two_or_more_hydrogens": 0, "quench_ps": 14.4, "structure_from_learned_potential": {"lattice_angstrom": [[11.424, 0.0, 0.0], [-5.712, 9.894, 0.0], [0.0, 0.0, 27.326]], "sites_fractional": [["W", 0.1867, 0.6747, 0.0506], ["Se", 0.854, 0.3419, 0.9888], ["Se", 0.8532, 0.3406, 0.1112], ["W", 0.3529, 0.0073, 0.0511], ["Se", 0.0203, 0.6759, 0.9901], ["Se", 0.0201, 0.6733, 0.1122], ["W", 0.1874, 0.1747, 0.0511], ["Se", 0.8564, 0.844, 0.9919], ["Se", 0.8527, 0.8421, 0.112], ["W", 0.3539, 0.5079, 0.0503], ["Se", 0.0217, 0.1753, 0.9896], ["Se", 0.0208, 0.1763, 0.1117], ["W", 0.5198, 0.8407, 0.05], ["Se", 0.1874, 0.5087, 0.9894], ["Se", 0.1873, 0.508, 0.1112], ["W", 0.5197, 0.3409, 0.0506], ["Se", 0.1862, 0.0066, 0.9911], ["Se", 0.1878, 0.0089, 0.1128], ["W", 0.6865, 0.6744, 0.0511], ["Se", 0.353, 0.34, 0.9895], ["Se", 0.3543, 0.3423, 0.1116], ["W", 0.8552, 0.0104, 0.0507], ["Se", 0.5212, 0.6745, 0.9893], ["Se", 0.5197, 0.675, 0.1114], ["W", 0.6873, 0.175, 0.0499], ["Se", 0.353, 0.8415, 0.9895], ["Se", 0.3544, 0.8409, 0.1115], ["W", 0.8541, 0.5079, 0.0506], ["Se", 0.5187, 0.1735, 0.9897], ["Se", 0.521, 0.1745, 0.1113], ["W", 0.0216, 0.8415, 0.0521], ["Se", 0.6871, 0.5076, 0.99], ["Se", 0.6866, 0.5075, 0.1114], ["W", 0.0204, 0.3418, 0.0502], ["Se", 0.6876, 0.008, 0.9892], ["Se", 0.6872, 0.0076, 0.1098], ["O", 0.2795, 0.6436, 0.4352], ["Ca", 0.3606, 0.9209, 0.4559], ["O", 0.287, 0.3894, 0.5243], ["Al", 0.7536, 0.6423, 0.3776], ["O", 0.9803, 0.0269, 0.3968], ["O", 0.9993, 0.4193, 0.756], ["O", 0.1161, 0.36, 0.4332], ["O", 0.4417, 0.8754, 0.533], ["O", 0.0354, 0.8838, 0.4722], ["O", 0.204, 0.0425, 0.8845], ["Al", 0.3957, 0.1347, 0.5786], ["Al", 0.9258, 0.7262, 0.6739], ["O", 0.7882, 0.1999, 0.5094], ["Ca", 0.7334, 0.3768, 0.5324], ["Al", 0.8587, 0.4395, 0.6359], ["O", 0.5401, 0.1497, 0.5521], ["Ca", 0.6412, 0.6651, 0.7346], ["Ca", 0.8523, 0.2965, 0.8163], ["Al", 0.5623, 0.3711, 0.6467], ["O", 0.7548, 0.489, 0.3581], ["O", 0.3312, 0.0175, 0.6299], ["Al", 0.3887, 0.3833, 0.8013], ["O", 0.9183, 0.5659, 0.6822], ["O", 0.1631, 0.7341, 0.5587], ["Ca", 0.95, 0.5869, 0.3225], ["O", 0.9697, 0.8429, 0.8259], ["Al", 0.1033, 0.4207, 0.3355], ["O", 0.2914, 0.2056, 0.798], ["Al", 0.6635, 0.8099, 0.324], ["O", 0.5264, 0.6055, 0.582], ["Al", 0.2715, 0.5468, 0.7599], ["O", 0.4116, 0.9971, 0.7257], ["O", 0.1903, 0.7824, 0.8606], ["Al", 0.8302, 0.8494, 0.8524], ["O", 0.5078, 0.6242, 0.4837], ["O", 0.771, 0.422, 0.7744], ["Al", 0.6023, 0.3361, 0.7557], ["Al", 0.0381, 0.7562, 0.4308], ["O", 0.9349, 0.7366, 0.3816], ["O", 0.0849, 0.2452, 0.7002], ["Al", 0.7564, 0.1574, 0.6926], ["O", 0.0256, 0.6204, 0.4636], ["Ca", 0.5934, 0.8316, 0.4475], ["Ca", 0.2013, 0.2278, 0.5878], ["O", 0.3896, 0.8153, 0.6368], ["O", 0.0231, 0.4499, 0.2844], ["O", 0.8035, 0.7183, 0.8956], ["Al", 0.3473, 0.7838, 0.8411], ["Al", 0.9249, 0.5214, 0.7436], ["Al", 0.5904, 0.0356, 0.5335], ["O", 0.9552, 0.494, 0.5833], ["O", 0.1955, 0.9443, 0.784], ["O", 0.5946, 0.0126, 0.2064], ["Al", 0.0981, 0.513, 0.4479], ["Al", 0.4018, 0.6855, 0.3222], ["O", 0.5157, 0.2319, 0.3704], ["O", 0.2292, 0.6309, 0.8045], ["O", 0.1147, 0.1621, 0.4703], ["O", 0.5858, 0.2886, 0.6958], ["O", 0.7562, 0.7577, 0.4326], ["O", 0.4424, 0.4943, 0.8535], ["Al", 0.338, 0.0922, 0.7622], ["O", 0.8881, 0.319, 0.6697], ["Al", 0.6847, 0.9498, 0.6333], ["O", 0.0163, 0.2055, 0.5494], ["Al", 0.6549, 0.6117, 0.4726], ["Al", 0.0969, 0.2047, 0.405], ["O", 0.4741, 0.9261, 0.8149], ["O", 0.7049, 0.402, 0.6121], ["O", 0.7386, 0.1589, 0.3896], ["O", 0.6855, 0.7487, 0.817], ["Al", 0.2808, 0.9043, 0.3329], ["O", 0.75, 0.5843, 0.5138], ["O", 0.1887, 0.8139, 0.3965], ["O", 0.5347, 0.8064, 0.282], ["O", 0.2467, 0.3815, 0.7726], ["O", 0.2862, 0.7417, 0.3261], ["O", 0.5854, 0.5311, 0.6657], ["O", 0.7127, 0.1352, 0.7544], ["Al", 0.7152, 0.1842, 0.4518], ["O", 0.215, 0.5257, 0.6975], ["Al", 0.3272, 0.7809, 0.5769], ["O", 0.5087, 0.182, 0.7889], ["O", 0.5838, 0.0217, 0.4661], ["Al", 0.9054, 0.9215, 0.4474], ["Al", 0.9841, 0.07, 0.6856], ["O", 0.8599, 0.7521, 0.7284], ["Al", 0.331, 0.1553, 0.383], ["O", 0.828, 0.0533, 0.6716], ["Ca", 0.3723, 0.4917, 0.4114], ["O", 0.29, 0.604, 0.5714], ["Al", 0.0235, 0.8621, 0.7574], ["Al", 0.1218, 0.3123, 0.4996], ["Al", 0.1961, 0.0135, 0.6655], ["O", 0.0667, 0.5224, 0.3776], ["O", 0.2487, 0.0812, 0.5429], ["O", 0.0914, 0.8533, 0.6909], ["O", 0.241, 0.0358, 0.3382], ["O", 0.6677, 0.108, 0.3049], ["Al", 0.5781, 0.117, 0.3579], ["O", 0.6903, 0.3215, 0.45], ["Al", 0.8235, 0.1292, 0.3398], ["O", 0.2676, 0.2673, 0.3856], ["O", 0.3084, 0.0821, 0.442], ["Al", 0.0834, 0.6268, 0.8273], ["O", 0.003, 0.2443, 0.3473], ["O", 0.9438, 0.4965, 0.8552], ["Al", 0.1863, 0.0625, 0.4839], ["O", 0.1035, 0.8033, 0.2941], ["O", 0.7991, 0.9733, 0.323], ["Al", 0.5132, 0.6753, 0.8295], ["O", 0.0763, 0.0484, 0.6388], ["O", 0.5281, 0.7285, 0.3687], ["O", 0.8587, 0.0082, 0.8694], ["Ca", 0.9549, 0.7158, 0.5461], ["Al", 0.5398, 0.0478, 0.7717], ["O", 0.8427, 0.7196, 0.6187], ["Ca", 0.4045, 0.6283, 0.6492], ["O", 0.7088, 0.004, 0.5715], ["O", 0.2832, 0.5118, 0.3332], ["O", 0.4322, 0.7177, 0.8729], ["Al", 0.1446, 0.9072, 0.8454], ["Al", 0.8528, 0.0962, 0.5312], ["Al", 0.4044, 0.5565, 0.5374], ["Al", 0.6399, 0.3807, 0.4007], ["O", 0.0842, 0.4502, 0.5078], ["Al", 0.0533, 0.3797, 0.7016], ["O", 0.2753, 0.1442, 0.7103], ["Al", 0.1782, 0.2029, 0.7482], ["Al", 0.2185, 0.6819, 0.3834], ["O", 0.0079, 0.6693, 0.7783], ["O", 0.8197, 0.9723, 0.4868], ["O", 0.4481, 0.6412, 0.7678], ["O", 0.0256, 0.0293, 0.7441], ["Ca", 0.996, 0.9226, 0.3298], ["O", 0.7408, 0.7144, 0.3227], ["Al", 0.112, 0.5591, 0.5557], ["O", 0.419, 0.2806, 0.6088], ["O", 0.4374, 0.9668, 0.3722], ["O", 0.5485, 0.4481, 0.7754], ["O", 0.611, 0.0461, 0.6577], ["Ca", 0.8063, 0.5852, 0.8325], ["Al", 0.5548, 0.969, 0.2664], ["O", 0.5988, 0.507, 0.4182], ["Al", 0.4327, 0.9696, 0.6649], ["Al", 0.665, 0.6603, 0.6209], ["O", 0.3941, 0.9636, 0.275], ["O", 0.6404, 0.7873, 0.6517], ["H", 0.6658, 0.1018, 0.1988], ["H", 0.1328, 0.8017, 0.2613], ["H", 0.3848, 0.0253, 0.2536], ["H", 0.0295, 0.4217, 0.252], ["H", 0.2394, 0.1234, 0.8648], ["H", 0.7326, 0.6883, 0.9195], ["H", 0.927, 0.0525, 0.8941], ["H", 0.3826, 0.4914, 0.8791]]}, "structure_after_r2scan": {"lattice_angstrom": [[11.424, 0.0, 0.0], [-5.712, 9.894, 0.0], [0.0, 0.0, 27.326]], "sites_fractional": [["W", 0.2758, 0.6868, 0.0516], ["Se", 0.9422, 0.3533, 0.9908], ["Se", 0.9427, 0.3538, 0.1131], ["W", 0.4424, 0.0196, 0.0526], ["Se", 0.109, 0.6875, 0.9907], ["Se", 0.1094, 0.6864, 0.1131], ["W", 0.2761, 0.1864, 0.0521], ["Se", 0.9449, 0.8551, 0.9913], ["Se", 0.9429, 0.8541, 0.1134], ["W", 0.4413, 0.5192, 0.0522], ["Se", 0.1096, 0.1868, 0.9908], ["Se", 0.1094, 0.1872, 0.1131], ["W", 0.6085, 0.8545, 0.0525], ["Se", 0.2754, 0.5197, 0.9905], ["Se", 0.2754, 0.5203, 0.1131], ["W", 0.6094, 0.3543, 0.0519], ["Se", 0.2769, 0.0197, 0.9913], ["Se", 0.2763, 0.0204, 0.1138], ["W", 0.7768, 0.6879, 0.0521], ["Se", 0.442, 0.3531, 0.9908], ["Se", 0.4426, 0.3534, 0.1132], ["W", 0.9428, 0.0206, 0.0521], ["Se", 0.6075, 0.6872, 0.992], ["Se", 0.6088, 0.6869, 0.1132], ["W", 0.776, 0.1868, 0.0521], ["Se", 0.4425, 0.8544, 0.9907], ["Se", 0.4408, 0.8518, 0.1134], ["W", 0.9425, 0.5204, 0.0518], ["Se", 0.6088, 0.1864, 0.9911], ["Se", 0.6094, 0.1881, 0.113], ["W", 0.1101, 0.8541, 0.0525], ["Se", 0.7761, 0.5209, 0.9908], ["Se", 0.7761, 0.5207, 0.113], ["W", 0.1092, 0.3535, 0.0519], ["Se", 0.7755, 0.02, 0.991], ["Se", 0.7765, 0.0203, 0.1132], ["O", 0.2584, 0.64, 0.4338], ["Ca", 0.3415, 0.9167, 0.4533], ["O", 0.269, 0.3882, 0.5237], ["Al", 0.7345, 0.6386, 0.3775], ["O", 0.9635, 0.0232, 0.3963], ["O", 0.9777, 0.4192, 0.7555], ["O", 0.0958, 0.3563, 0.4324], ["O", 0.4072, 0.8699, 0.5337], ["O", 0.0172, 0.8812, 0.4717], ["O", 0.1665, 0.0331, 0.8878], ["Al", 0.376, 0.1324, 0.5789], ["Al", 0.9055, 0.7246, 0.6734], ["O", 0.7863, 0.2116, 0.5045], ["Ca", 0.7141, 0.3728, 0.5316], ["Al", 0.8351, 0.435, 0.6358], ["O", 0.5219, 0.1471, 0.5531], ["Ca", 0.6203, 0.6618, 0.7348], ["Ca", 0.8321, 0.2966, 0.8157], ["Al", 0.5422, 0.3703, 0.6464], ["O", 0.7357, 0.4849, 0.3594], ["O", 0.3098, 0.0145, 0.6301], ["Al", 0.3657, 0.3795, 0.8019], ["O", 0.8967, 0.5634, 0.6815], ["O", 0.1331, 0.7243, 0.5627], ["Ca", 0.9265, 0.5819, 0.3206], ["O", 0.9469, 0.8376, 0.8253], ["Al", 0.0802, 0.4157, 0.3351], ["O", 0.2679, 0.2018, 0.7993], ["Al", 0.6433, 0.8032, 0.3229], ["O", 0.507, 0.6048, 0.5809], ["Al", 0.2507, 0.5443, 0.76], ["O", 0.3903, 0.995, 0.726], ["O", 0.1702, 0.7812, 0.8608], ["Al", 0.8108, 0.8494, 0.8521], ["O", 0.4875, 0.6249, 0.4828], ["O", 0.7497, 0.423, 0.7749], ["Al", 0.5816, 0.3351, 0.7553], ["Al", 0.0188, 0.7527, 0.4301], ["O", 0.9159, 0.7334, 0.381], ["O", 0.0617, 0.2417, 0.7014], ["Al", 0.7342, 0.1551, 0.6923], ["O", 0.0062, 0.6176, 0.4636], ["Ca", 0.579, 0.8313, 0.4446], ["Ca", 0.1817, 0.2268, 0.5877], ["O", 0.3675, 0.8116, 0.6379], ["O", 0.0009, 0.4459, 0.284], ["O", 0.786, 0.7234, 0.897], ["Al", 0.3271, 0.7824, 0.8416], ["Al", 0.903, 0.5212, 0.7435], ["Al", 0.5583, 0.0232, 0.5347], ["O", 0.93, 0.4801, 0.5828], ["O", 0.1745, 0.9425, 0.7852], ["O", 0.5961, 0.0047, 0.2055], ["Al", 0.078, 0.5097, 0.4475], ["Al", 0.3811, 0.6803, 0.3211], ["O", 0.4942, 0.2294, 0.3679], ["O", 0.2097, 0.6297, 0.8046], ["O", 0.0971, 0.1601, 0.4698], ["O", 0.5702, 0.2897, 0.6953], ["O", 0.7378, 0.7545, 0.4321], ["O", 0.4224, 0.4925, 0.8535], ["Al", 0.3162, 0.0904, 0.7632], ["O", 0.8662, 0.3159, 0.6697], ["Al", 0.6651, 0.9499, 0.632], ["O", 0.9973, 0.2022, 0.5489], ["Al", 0.633, 0.6085, 0.4721], ["Al", 0.0777, 0.201, 0.4046], ["O", 0.4522, 0.9266, 0.8158], ["O", 0.6838, 0.4035, 0.611], ["O", 0.7143, 0.1533, 0.3893], ["O", 0.6653, 0.7458, 0.8175], ["Al", 0.2619, 0.9001, 0.331], ["O", 0.7284, 0.5798, 0.5128], ["O", 0.1685, 0.8096, 0.3953], ["O", 0.5147, 0.8006, 0.2812], ["O", 0.2234, 0.3783, 0.7737], ["O", 0.2677, 0.7389, 0.3252], ["O", 0.5634, 0.5301, 0.6652], ["O", 0.6914, 0.1328, 0.7542], ["Al", 0.6932, 0.1809, 0.4515], ["O", 0.1948, 0.5216, 0.6975], ["Al", 0.2986, 0.775, 0.5791], ["O", 0.4879, 0.1811, 0.7885], ["O", 0.5658, 0.0174, 0.4685], ["Al", 0.8873, 0.9188, 0.447], ["Al", 0.9622, 0.0671, 0.6858], ["O", 0.8388, 0.748, 0.728], ["Al", 0.3101, 0.1514, 0.3813], ["O", 0.8068, 0.0519, 0.6709], ["Ca", 0.3509, 0.4892, 0.4106], ["O", 0.2679, 0.6003, 0.5721], ["Al", 0.003, 0.8569, 0.7574], ["Al", 0.1028, 0.3098, 0.499], ["Al", 0.1762, 0.0125, 0.6661], ["O", 0.0441, 0.518, 0.3769], ["O", 0.2308, 0.0802, 0.5424], ["O", 0.0713, 0.8513, 0.6911], ["O", 0.2216, 0.031, 0.3368], ["O", 0.6488, 0.1055, 0.3036], ["Al", 0.5574, 0.115, 0.356], ["O", 0.657, 0.3111, 0.4501], ["Al", 0.8009, 0.1245, 0.3396], ["O", 0.2475, 0.2639, 0.3845], ["O", 0.2884, 0.0781, 0.4405], ["Al", 0.064, 0.6262, 0.8269], ["O", 0.9794, 0.2398, 0.347], ["O", 0.9237, 0.4959, 0.8544], ["Al", 0.1686, 0.0605, 0.4833], ["O", 0.0849, 0.7988, 0.2934], ["O", 0.7759, 0.9675, 0.3245], ["Al", 0.4928, 0.6725, 0.8298], ["O", 0.0572, 0.0481, 0.6392], ["O", 0.5071, 0.7208, 0.3675], ["O", 0.846, 0.0119, 0.8671], ["Ca", 0.9318, 0.7116, 0.5452], ["Al", 0.5188, 0.0464, 0.772], ["O", 0.8224, 0.7185, 0.6182], ["Ca", 0.3843, 0.6243, 0.6491], ["O", 0.6865, 0.0049, 0.5696], ["O", 0.26, 0.5081, 0.3328], ["O", 0.4127, 0.7164, 0.8729], ["Al", 0.1208, 0.9039, 0.8463], ["Al", 0.8333, 0.0982, 0.529], ["Al", 0.3842, 0.5561, 0.5368], ["Al", 0.6154, 0.376, 0.4003], ["O", 0.0694, 0.45, 0.5074], ["Al", 0.0316, 0.3773, 0.7016], ["O", 0.2551, 0.1428, 0.7111], ["Al", 0.1559, 0.1994, 0.7489], ["Al", 0.1967, 0.6766, 0.3819], ["O", 0.9894, 0.6694, 0.7777], ["O", 0.8011, 0.9701, 0.486], ["O", 0.4274, 0.6384, 0.7681], ["O", 0.004, 0.0253, 0.7441], ["Ca", 0.9773, 0.9182, 0.3292], ["O", 0.7223, 0.7093, 0.3221], ["Al", 0.0881, 0.5518, 0.5564], ["O", 0.3978, 0.2773, 0.6094], ["O", 0.4185, 0.9641, 0.371], ["O", 0.5234, 0.4438, 0.7745], ["O", 0.5897, 0.0442, 0.6567], ["Ca", 0.7882, 0.5866, 0.8339], ["Al", 0.5401, 0.9648, 0.2646], ["O", 0.5765, 0.5045, 0.4174], ["Al", 0.4115, 0.9671, 0.6653], ["Al", 0.6445, 0.6593, 0.6203], ["O", 0.379, 0.9603, 0.2727], ["O", 0.6203, 0.7872, 0.6503], ["H", 0.6683, 0.0942, 0.1989], ["H", 0.1109, 0.7966, 0.26], ["H", 0.3678, 0.0207, 0.2512], ["H", 0.0092, 0.422, 0.2511], ["H", 0.1991, 0.1163, 0.8695], ["H", 0.7113, 0.6903, 0.9195], ["H", 0.9224, 0.0574, 0.8887], ["H", 0.3653, 0.4893, 0.8802]]}, "definitions": "The barrier for holes is the channel's valence edge less the insulator's, and that for electrons is the insulator's conduction edge less the channel's. By our own rule, the glass's valence edge passes over one filled level for every 20 anions, which in oxides usually puts it 0.2 to 0.7 eV under the highest, and with nitrogen can put it further. Its conduction edge passes over up to as many empty levels that are spread over fewer than ten atoms.", "run_times": ["r²SCAN and HSE06 on the channel in our DFT code, 2 runs (3 to 12 atoms): 24 to 45 s each on 16 vCPUs (AMD EPYC, Intel Xeon).", "melt, quench and vibrations of the glass with PET-MAD, 6 runs (120 atoms): 2,624 to 3,227 s each on 4 vCPUs (AMD EPYC).", "r²SCAN relaxation of the glass in our DFT code, 6 runs (120 atoms): 98 to 275 s each on 16 vCPUs (AMD EPYC).", "levels of the glass in our DFT code, once with HSE06 and twice with dielectric-dependent PBE0, 6 runs (120 atoms): 168 to 495 s each on 16 vCPUs (AMD EPYC, Intel Xeon).", "melt and quench of the film with PET-MAD, 16 runs (156 atoms): 1,001 to 3,223 s each on 4 vCPUs (AMD EPYC, Intel Xeon).", "relaxation of the sheet on the film with PET-MAD and D3, 16 runs (192 atoms): 408 to 915 s each on 4 vCPUs (AMD EPYC, Intel Xeon).", "r²SCAN+rVV10 relaxation of the stack in our DFT code, 16 runs (192 atoms): 63 to 142 s each on 16 vCPUs (AMD EPYC, Intel Xeon)."]}